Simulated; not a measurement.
{"formula": "Ca2Ta2O7", "space_group": "Cmc2_1", "property": "Seebeck coefficient against doping and temperature", "of": {"carriers": "electrons"}, "method": {"name": "Boltzmann equation at a constant relaxation time, on HSE06's bands with spin–orbit coupling, as our own script fitted them to its levels and r²SCAN's", "program": "The DFT code and BoltzTraP2 26.3.1", "known_error": "In our only tests with gaps over 1 eV in r²SCAN, on three oxides and TiCoSb, whose gaps reach 2.2 eV, it fell short of all 14 measured coefficients, typically by a third. Our checks add no k-points between the lines that a note describes, so a value can occasionally be off by several times what they show, above all where many bands cross near an edge, as in a supercell."}, "notes": ["Each mass is that of one parabolic band with as many electrons and the same conductivity or Seebeck coefficient.", "While one sign of carrier conducts, the coefficient depends on how the relaxation time changes with energy, and not on its length. The second set of values has scattering in proportion to the density of states, which in doped crystals missed measurements by more, nearly always falling short, and sometimes had the wrong sign.", "The highest power factor is sought among the dopings of 10¹⁷ to 10²¹ per cm³ that give the coefficient the carriers' own sign, and leave the Fermi level within 0.5 eV of the gap.", "Doping only moves the Fermi level in the static crystal's bands, which is crude at 10²¹ per cm³. Phonon drag and polarons are left out, and whether the crystal can be so doped or so heated isn't calculated.", "The remaining notes are on the crystal's structure and ground state.", "In a wide-gap oxide of Ti, V, Nb, Ta, Mo or W, the gap in r²SCAN is typically 0 to 15% below the measured edge of absorption, by our tests."], "caution": "Some of these results are doubtful; see the notes after them.", "structure": {"cell": {"a": 3.902, "b": 26.639, "c": 5.546}, "sites": [["Ca", "4a", 0, 0.0557, 0], ["Ca", "4a", 0, 0.2164, 0.4353], ["Ta", "4a", 0, 0.34, 0.4627], ["Ta", "4a", 0, 0.4458, 0.9771], ["O", "4a", 0, 0.0443, 0.4724], ["O", "4a", 0, 0.148, 0.9757], ["O", "4a", 0, 0.2864, 0.6836], ["O", "4a", 0, 0.2981, 0.194], ["O", "4a", 0, 0.3906, 0.766], ["O", "4a", 0, 0.4104, 0.2812], ["O", "4a", 0, 0.488, 0.6679]], "relaxed_in": "r²SCAN", "starting_structure": "a guess, made by putting other elements into another crystal's structure, and relaxing or resizing it with learned potentials"}, "values": {"net_doping_per_cm3": [1e+18, 1e+19, 1e+20, 1e+21], "seebeck_coefficient_microvolt_per_K": {"300 K": [-484, -289, -116, -18], "600 K": [-566, -369, -178, -45], "900 K": [-612, -414, -220, -75]}, "seebeck_coefficient_with_scattering_by_density_of_states_microvolt_per_K": {"300 K": [-429, -237, -87, 8], "600 K": [-525, -329, -147, 5], "900 K": [-573, -376, -184, -15]}, "seebeck_coefficient_by_axis_microvolt_per_K": {"a": {"300 K": [-492, -297, -122, -20], "600 K": [-574, -377, -185, -51], "900 K": [-620, -422, -228, -84]}, "b": {"300 K": [-428, -230, -35, null], "600 K": [-482, -283, -81, null], "900 K": [-519, -321, -122, null]}, "c": {"300 K": [-484, -289, -114, -5], "600 K": [-562, -364, -172, -13], "900 K": [-601, -402, -206, -29]}}, "conductivity_over_relaxation_time_1e18_per_ohm_m_s": {"300 K": [0.035, 0.34, 3.1, 19], "600 K": [0.03, 0.3, 2.9, 19], "900 K": [0.027, 0.27, 2.6, 18]}, "conductivity_over_relaxation_time_by_axis_1e18_per_ohm_m_s": {"a": {"300 K": [0.071, 0.7, 6.8, 47], "600 K": [0.066, 0.66, 6.4, 46], "900 K": [0.061, 0.61, 6.0, 45]}, "b": {"300 K": [0.011, 0.1, 0.54, null], "600 K": [0.0054, 0.052, 0.34, null], "900 K": [0.0032, 0.031, 0.23, null]}, "c": {"300 K": [0.022, 0.22, 2.0, 10], "600 K": [0.019, 0.19, 1.8, 9.3], "900 K": [0.017, 0.16, 1.6, 8.3]}}, "fermi_level_above_the_conduction_band_bottom_eV": {"300 K": [-0.08, -0.02, 0.07, 0.37], "600 K": [-0.22, -0.1, 0.04, 0.35], "900 K": [-0.38, -0.2, 0.0, 0.33]}, "conductivity_mass_in_electron_masses": {"300 K": [0.81, 0.82, 0.9, 1.5], "600 K": [0.93, 0.94, 0.99, 1.5], "900 K": [1.0, 1.0, 1.1, 1.6]}, "seebeck_mass_in_electron_masses": {"300 K": [0.93, 0.93, 0.93, 0.59], "600 K": [0.88, 0.88, 0.85, 0.76], "900 K": [0.84, 0.84, 0.82, 0.86]}, "highest_power_factor_over_relaxation_time_1e10_W_per_m_K2_s": {"300 K": 4.4, "600 K": 9.1, "900 K": 14}, "doping_at_that_power_factor_per_cm3": {"300 K": 6e+19, "600 K": 1e+20, "900 K": 2e+20}, "seebeck_coefficient_at_that_power_factor_microvolt_per_K": {"300 K": -150, "600 K": -166, "900 K": -166}, "gap_of_these_bands_eV": 4.57}, "ground_state": {"method": "r²SCAN", "program": "dft", "energy_above_hull_meV_per_atom": 20, "magnetic_order": "none"}, "notes_on_the_results": {"notes": ["The bands are r²SCAN's, corrected by a fit to HSE06's own levels at 36 k-points. Near the edges the fit misses a point that is left out of it by about 7 meV, on average.", "The bands have a gap of 4.57 eV, against a gap of 3.56 eV in r²SCAN with spin–orbit coupling.", "The sums count the calculated bands' states within 1.2 eV of the band edges, with BoltzTraP2's limit on the Fermi function's argument (fd._FD_XMAX) set to 60. For the second set, our script finds the mean squared velocity at each energy in bins of 0.005 meV, on up to eight randomly shifted k-meshes.", "BoltzTraP2 interpolated the bands from 477 k-points that symmetry leaves distinct, and misses further points near the edges by about 1 meV. The crystal's lattice planes lie up to 13.3 Å apart, so each k-point near a band edge was put on a line of 16 across the zone, at right angles to those planes. As a check, the sums were repeated with lines of half as many, and with a Fourier series that is smoother from one line to the next, each time with other random shifts. That changes the given tables of Seebeck coefficients and conductivities by 2% or less, with a coefficient's size taken as at least 86 μV/K and at most 500. The values along an axis are null wherever it conducts under 2% as well as the best, since the fit's errors of a few meV can exceed the bands' own dispersion along it.", "The values without an axis are for grains of all orientations side by side. It can conduct under 5% as well along b as it does at best, so the coefficient there is of little use.", "The remaining notes are on the crystal's structure and ground state.", "The crystal lies 20 meV per atom above another structure of this formula, one built by analogy with a form of Ca₂Nb₂O₇, in space group P2_1."]}, "run_times": {"this_property": ["r²SCAN+SOC single point with band energies, 6 runs (22 atoms, 40 k-points): from 11 s (bands at 4 k-points) to 61 s (bands at 44 k-points) on 16 vCPUs, summing to 3.9 min.", "Gaussian-process model of a hybrid's correction to the bands, 3 runs: 1 to 2 s each on 4 vCPUs (AMD EPYC), summing to 5 s.", "HSE06+SOC single point with band energies, 3 runs (22 atoms, 15 k-points, light settings): from 2.5 min (bands at 9 k-points) to 4.5 min (bands at 12 k-points) on 32 vCPUs (Intel Xeon), summing to 11 min.", "r²SCAN+SOC single point with band energies, 5 runs (22 atoms, 40 k-points): from 1.9 min (bands at 75 k-points) to 12 min (bands at 74 k-points) on 16 vCPUs (Intel Xeon), summing to 30 min.", "BoltzTraP2, band interpolation and Boltzmann transport, 3 runs (22 atoms, 38 bands): from 66 s (263 irreducible k-points) to 79 s (477 irreducible k-points) on 4 vCPUs (AMD EPYC), summing to 3.7 min.", "Together these used 15 vCPU-hours."]}}